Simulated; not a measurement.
{"formula": "BiOF", "space_group": "Pnma", "property": "spin–orbit splittings at the band edges", "method": {"name": "r²SCAN with spin–orbit coupling", "program": "dft", "known_error": "In our tests on 11 semiconductors with no atom heavier than tellurium, r²SCAN's split-off energies were typically 5% under the measured ones (in Carrier and Wei, arXiv:cond-mat/0403409), while its gaps are usually too narrow, and its spin splittings have had only one test against measurement (Sakano et al., arXiv:1205.3005)."}, "notes": ["The bands, and so the gap, were made self-consistent with spin–orbit coupling, with no atom moved.", "The crystal has an inversion, which with time reversal keeps every level twofold, so no band's spins are split.", "Coordinates of k are in the reciprocal axes of the conventional cell.", "The remaining notes are on the crystal's structure and ground state.", "With spin–orbit coupling a gap in r²SCAN is usually too narrow, so it needn't be nearer the real one than the gap without."], "caution": "The crystal's structure or ground state is in some doubt; see the notes after the results.", "values": {"r²SCAN_gap_without_the_coupling_eV": 3.67, "r²SCAN_gap_with_the_coupling_eV": 3.4, "valence_top_at": "zone-boundary point k = (0.5, 0, 0.5)", "conduction_bottom_at": "near k = (0.17, 0, 0)", "valence_spin_splitting_meV": 0, "valence_spin_splitting_coefficient_α_eV_Å": 0, "conduction_spin_splitting_meV": 0, "conduction_spin_splitting_coefficient_α_eV_Å": 0}, "measured": ["Measured on BiOF (matlockite (PbFCl) type, P4/nmm): band gap 3.6 eV.", "Measured on BiOF (P4/nmm): band gap 3.6 eV (approximate value).", "Measured on BiOF (P4/nmm): optical gap 3.67 eV (from a Tauc plot for an indirect gap, at an unstated temperature, by diffuse reflectance, on a powder)."], "structure": {"cell": {"a": 6.463, "b": 3.607, "c": 7.697}, "sites": [["Bi", "4c", 0.2039, 0.25, 0.0969], ["O", "4c", 0.0042, 0.25, 0.8647], ["F", "4c", 0.1456, 0.25, 0.414]], "relaxed_in": "r²SCAN", "starting_structure": "a calculated one from the Materials Project"}, "ground_state": {"method": "r²SCAN", "program": "dft", "energy_above_hull_meV_per_atom": 38, "magnetic_order": "none"}, "notes_on_the_results": {"notes": ["Without the coupling, neither edge is a threefold level that lies clear of the other bands, so no split-off energy is given.", "The remaining notes are on the crystal's structure and ground state.", "The crystal lies 38 meV per atom above another structure of this formula, one built by analogy with a form of ScOF, in space group Pbcm.", "Another structure of this formula, a measured one (COD 1008842) in space group P4/nmm, lies 36 meV per atom below the crystal.", "Without spin–orbit coupling, a wide gap in r²SCAN of an oxide of Bi is typically within about 10% of the measured edge of absorption."]}, "run_times": {"this_property": ["r²SCAN+SOC single point with band energies (12 atoms, 60 k-points, with a search for the band edges over many further k-points): 10 s on 16 vCPUs (AMD EPYC)."]}}